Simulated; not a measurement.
{"formula": "LaAcSn6", "space_group": "P4/mmm", "property": "electric field gradients and quadrupole couplings", "method": {"name": "r²SCAN", "program": "dft", "known_error": "In our tests on 74 crystals, 83 quadrupole couplings of various elements lay typically 10% from the measured ones, and within 25% four times in five, though small ones can be far off."}, "notes": ["The gradients are for atoms at rest. Vzz is the tensor's principal value of largest size. A coupling is the size of eQVzz/h, for the isotope's tabulated quadrupole moment Q (Stone, IAEA, INDC(NDS)-0833, 2021). A site's number counts its element's sites in the structure's order.", "Spin–orbit coupling is left out, which can move the gradients at and beside Sn. In our tests it moved some heavy elements' by next to nothing, and Bi's in Bi₂Se₃ by over half.", "We haven't compared a gradient at Ac with measurement, so the known error doesn't cover it.", "The remaining notes are on the crystal's structure and ground state.", "r²SCAN puts grey tin, the reference for Sn, about 0.1 eV per atom too far below white tin, the metal (against the real difference in Mehl et al., arXiv:2010.07168). So a metal's formation energy can be about 0.1 eV too high for each Sn atom, as our fit to measured intermetallics also finds, with a wide scatter. That changes its energy above the hull only where elemental Sn is a competing phase."], "caution": "Some of these results are doubtful; see the notes after them.", "structure": {"cell": {"a": 4.864, "c": 9.687}, "sites": [["La", "1a", 0, 0, 0], ["Ac", "1b", 0, 0, 0.5], ["Sn", "1c", 0.5, 0.5, 0], ["Sn", "1d", 0.5, 0.5, 0.5], ["Sn", "4i", 0, 0.5, 0.2443]], "relaxed_in": "r²SCAN", "starting_structure": "a calculated one from the Alexandria database"}, "values": {"sites": {"La": {"Vzz_1e21_V_per_m2": -1.29, "asymmetry": 0.0, "Vzz_axis": "along c", "isotope": "139La", "quadrupole_coupling_size_MHz": 6.43, "highest_NQR_line_MHz": 1.38}, "Ac": {"Vzz_1e21_V_per_m2": 2.2, "asymmetry": 0.0}, "Sn1": {"Vzz_1e21_V_per_m2": 15.9, "asymmetry": 0.0}, "Sn2": {"Vzz_1e21_V_per_m2": 19.4, "asymmetry": 0.0}, "Sn3": {"Vzz_1e21_V_per_m2": 17.9, "asymmetry": 0.01}}}, "ground_state": {"method": "r²SCAN", "program": "dft", "energy_above_hull_meV_per_atom": 8, "magnetic_order": "none"}, "notes_on_the_results": {"notes": ["At La, a coarser mesh of k-points changes the gradient by 7%.", "At Ac, Sn1, Sn2 and Sn3, a coarser mesh of k-points may change the gradient by up to a quarter, or by 0.04 × 10²¹ V/m² where it is small."]}, "run_times": {"this_property": ["r²SCAN single point with electric field gradients (8 atoms, 1,728 k-points): 23 s on 16 vCPUs (Intel Xeon).", "r²SCAN single point with electric field gradients (8 atoms, 800 k-points): 22 s on 4 vCPUs (AMD EPYC).", "Together these used 7.6 vCPU-minutes."]}}